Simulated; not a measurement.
{"property": "capture of carriers at a defect's level", "host": "crystalline InGaZnO₄, with Ga and Zn ordered in rows", "formula": "InGaZnO4", "space_group": "P2/m", "defect": "N on a site of O next to a vacancy of Zn", "symbol": "N_O–v_Zn", "level": "(+1/0)", "series": ["Capture at the levels of N_O–v_Zn in crystalline InGaZnO₄, with Ga and Zn ordered in rows", "Capture at the (+1/0) level of N_O in crystalline InGaZnO₄, with Ga and Zn ordered in rows, alone and with a neighbouring defect", "Capture at the (+1/0) level of v_Zn in crystalline InGaZnO₄, with Ga and Zn ordered in rows, alone and with a neighbouring defect"], "method": "Every value is calculated by DFT, and not measured, in our plane-wave PAW DFT code. Each is under its method's name: the screened hybrid HSE06; DD-r²SCAN, which is r²SCAN with a share of 1/ε∞ = 0.247 of unscreened exact exchange; the middle-range hybrid HISS; or plain r²SCAN, whose gap is too narrow. The cell has 168 sites, on r²SCAN's lattice, with one mean-value k-point and smooth cutoffs centred on 510 eV (HSE06 and HISS) and 540 eV (DD-r²SCAN and r²SCAN). Each charge's start came from a search of many sites, shapes and spins in r²SCAN and HSE06, on an earlier build. HSE06 relaxed those starts. To find two states that a downhill path joins, one charge's structure is then given the other charge and relaxed. Each method relaxed both states at those spins, and followed each along the line through the minima, with closed shells kept unpolarised. Lower electronic states were searched for at both minima's structures, and not at the other points. The points take a looser SCF tolerance than the default, which moved a test's energy by under 0.2 meV. Where the carrier leaves its orbital on the defect, the difference of the two curves is extended as a straight line. Levels have Kumagai and Oba's correction (Phys. Rev. B 89, 195205), and count from that method's own band edges. The ions beyond the cell are added, as a second vibration that a point charge displaces, to the relaxation energies, Huang–Rhys factors, light, barriers and cross-sections. Cross-sections follow Alkauskas, Yan and Van de Walle (Phys. Rev. B 90, 075202), on each method's anharmonic curves. All take HSE06's electron–phonon coupling with the bands within 26 meV of the edge, uncorrected for the cell's charge, and a point charge's Sommerfeld factor at HSE06's harmonic mean mass. That analysis is by our own code. There is no spin–orbit coupling, dispersion term, vibrational entropy or narrowing of the gap by vibrations.", "lab_check": {"result": "This kind missed most of the marks that were set before it was compared with measurements. Only its levels passed. The figures are HSE06's, mostly for Si, Ge and GaN, and no gate oxide or silicon nitride was checked.", "levels": "Passed in HSE06 and DD-r²SCAN, and missed in the other two. 55 of 57 were found, and missed by 0.13 eV on average (10% of the gap), and by up to 0.67. DD-r²SCAN's missed by 0.13, HISS's by 0.18 and r²SCAN's by 0.28. Differences within a host missed by 0.14 eV, which is 90% of their mean size, though those over 0.2 eV had the right sign in 93% of pairs. The only three in oxides (Ga₂O₃ and ZnO) were all about 0.4 eV too shallow (34 to 71% of their depth). HSE06's gaps of GaN and AlN are 8% too narrow, and the other hybrids' 5 to 16% too wide. Oxides' gaps may be further off.", "relaxation_energies": "Missed. 20 were too large by 0.17 eV on average (53% of the measured mean), as an offset and not a factor, and the other hybrids' were larger still. In GaN about 0.07 eV of that comes from how the measured ones are defined. Changes within a host were good to 28%, and those over 0.1 eV had the right sign in 96% of pairs. Ten phonon energies were 37% too low, largely as they leave out the ions beyond the cell.", "light": "Missed. All 16 energies were too low, by 0.45 eV on average (17%; DD-r²SCAN's missed by 12% and HISS's by 11%) and by up to 1.3 in ZnO, though changes over 0.2 eV within a host all had the right sign. Ten widths in GaN were within 11% on average, but their order was unreliable.", "cross_sections": "Missed badly. 30 of 44 got a value. The 16 that release under three times their relaxation energy were off by a median factor of 10, and by up to 10⁵. The other 14 were off by a median factor of about 6,000, and by up to 10¹⁰ or more, nearly all too low, as were all 7 at attractive centres.", "barriers": "Missed. The cross-sections' own had a value for only 11, which missed by 0.02 eV on average, or as much as their size. Of the 16 classical barriers on the curves, 8 were under 0.1 eV, and the rest were 0.12 to 2.3 eV. So a high barrier or a small cross-section here doesn't show that the real capture is slow."}, "known_error": "A random sample, of 69 levels of 25 defects, was repeated in HSE06 in a cell about twice as large, at one k-point. In gaps over 2 eV the levels moved by 0.3% of the gap on average, the relaxation energies by 1.5% of their mean and the barriers by 5% of theirs. In narrower gaps those were 1.3%, 7% and 27%, the last mostly in a few cases. Cross-sections typically moved under twofold, but at worst by over 10⁵ (in Ge). By the later, fuller set of those repeats, about one in nine distances between the minima, and one in seven Huang–Rhys factors, moved by 10% or more. Searching 26 crossings in all coordinates changed their barriers by about 20% of their mean, and lowered 5 by over 0.1 eV. In a small cell, VASP's HSE06 repeated 172 sums of the two relaxation energies to 0.3% of their mean in the wider gaps, and to 0.5% in the narrower. In one more it ended in another electronic state, and was 55% higher. A barrier that rests on an extended curve is rough. Searching 61 defects again, with three times the random moves, found a lower state at 7 of their 183 stable charges (4%).", "definitions": "Q is the mass-weighted distance along the straight line from the higher charge's minimum (x = 0) to the lower's (x = 1). A charge's relaxation energy is its energy at the other's structure above its own minimum. Its phonon energy is from the cell's curvature along Q about that minimum, and its Huang–Rhys factor counts the phonons in its relaxation. A barrier on the curves is the least classical energy at which the two states meet, with the carrier at its band's edge. Tunnelling or a crossing off the line can make a real activation energy far lower, and a repulsive centre's field adds to it. Marcus's is (released − λ)²/4λ, for the mean relaxation energy λ, where the two are within twofold. A capture is inverted if it releases more than the final charge's relaxation energy. Light's energies are vertical ones, between the level and that band's edge. They're given where they lie in the gap and both charges keep the carrier on the defect, and don't show that it glows. A width is at half height, for a Gaussian. It takes one vibration along the line for all those in the cell, and so is narrower than they would give wherever soft and stiff ones both take part. A cross-section is for direct capture by many phonons alone, into one final structure, and is the coefficient over √(3kT/m), with the density-of-states mass. It leaves out capture through excited or hydrogen-like states, other vibrations, Auger capture and light, so a real one can be far larger. The carrier is taken to be in its band, though many oxides trap holes by themselves. A host's atom between the sites, with an empty site beside it, has sometimes just swung aside by about 1 Å, with its bonds whole. A small v is a vacancy.", "notes_with_values_in_HSE06_unless_they_name_another_method": ["Some of these results are doubtful; see the notes after them."], "band_gap_eV": {"HSE06": 3.02, "DD-r²SCAN": 4.08, "HISS": 4.04, "r²SCAN": 1.79}, "level_above_valence_band_eV": {"HSE06": 2.33, "DD-r²SCAN": 2.96, "HISS": 2.88, "r²SCAN": 1.39}, "distance_between_the_minima_u½Å": {"HSE06": 2.95, "DD-r²SCAN": 3.05, "HISS": 3.03, "r²SCAN": 3.13}, "longest_move_of_an_atom_Å": {"HSE06": 0.17, "DD-r²SCAN": 0.17, "HISS": 0.18, "r²SCAN": 0.19}, "part_of_each_relaxation_energy_from_ions_beyond_the_cell_eV": 0.26, "states": [{"charge": 1, "net_spin_μB": 2, "structure_in_HSE06": "One O lies between the sites, with 1 N at 1.22 Å, 1 In at 2.39 Å, 4 O at 2.82 to 2.94 Å, 1 Ga at 2.92 Å and 1 Zn at 2.93 Å. One N lies 0.62 Å from a 4-fold site of O, with 1 O at 1.22 Å, 1 Ga at 2.13 Å and 1 Zn at 2.22 Å. A 5-fold site of Zn is empty, 1.32 Å from the O and 1.60 Å from the N. A 4-fold site of O is empty, 1.23 Å from the O and 2.46 Å from the N. The two empty sites are 1.98 Å apart. Those two atoms are 1.22 Å apart.", "relaxation_energy_eV": {"HSE06": 1.36, "DD-r²SCAN": 1.46, "HISS": 1.52, "r²SCAN": 1.18}, "phonon_energy_meV": {"HSE06": 33, "DD-r²SCAN": 33, "HISS": 34, "r²SCAN": 29}, "Huang_Rhys_factor": {"HSE06": 37.0, "DD-r²SCAN": 40.0, "HISS": 41.0, "r²SCAN": 35.0}}, {"charge": 0, "net_spin_μB": 1, "structure_in_HSE06": "One O lies between the sites, with 1 N at 1.34 Å, 1 In at 2.16 Å and 1 Ga at 2.80 Å. One N lies 0.63 Å from a 4-fold site of O, with 1 O at 1.34 Å, 1 Ga at 1.96 Å and 1 Zn at 2.00 Å. A 5-fold site of Zn is empty, 1.47 Å from the O and 1.73 Å from the N. A 4-fold site of O is empty, 1.15 Å from the O and 2.48 Å from the N. The two empty sites are 1.98 Å apart. Those two atoms are 1.34 Å apart.", "relaxation_is_a_rough_one_from_an_extended_curve_in": "HSE06 and r²SCAN", "relaxation_energy_eV": {"HSE06": 1.42, "DD-r²SCAN": 1.52, "HISS": 1.6, "r²SCAN": 1.24}, "phonon_energy_meV": {"HSE06": 35, "DD-r²SCAN": 36, "HISS": 37, "r²SCAN": 31}, "Huang_Rhys_factor": {"HSE06": 37.0, "DD-r²SCAN": 39.0, "HISS": 40.0, "r²SCAN": 36.0}}], "electron_capture": {"reaction": "N_O–v_Zn(+1) + e⁻ → N_O–v_Zn(0)", "centre": "attractive", "energy_released_eV": {"HSE06": 0.69, "DD-r²SCAN": 1.13, "HISS": 1.16, "r²SCAN": 0.41}, "barrier_on_the_curves_eV": {"DD-r²SCAN": 0.03, "HISS": 0.03}, "Marcus's_barrier_eV": {"HSE06": 0.09, "DD-r²SCAN": 0.02, "HISS": 0.03, "r²SCAN": 0.13}, "absorbed_light_that_frees_the_carrier_eV": {"HSE06": 2.05, "DD-r²SCAN": 2.58, "HISS": 2.68, "r²SCAN": 1.58}, "doubts_on_the_cross_section": "The coupling along the line is very weak, as it is where symmetry forbids it, so other vibrations, or a band just past the edge, may carry the capture. An attractive centre often captures much faster through its hydrogen-like states.", "direct_multiphonon_cross_section_at_300_K_cm²": {"HSE06": 1.3e-17, "DD-r²SCAN": 2e-16, "HISS": 1.6e-16, "r²SCAN": 1.7e-18}, "its_range_among_the_hybrids_in_decades": 1.2, "in_HSE06": {"coupling_eV_per_u½Å": 0.003, "coupling_taken_at": "N_O–v_Zn(0)", "Sommerfeld_factor_at_300_K": 6.9, "coefficient_at_300_K_cm³_per_s": 3e-10, "cross_section_cm²": {"150 K": 5.9e-18, "450 K": 1.8e-17}, "its_activation_energy_near_300_K_eV": 0.03}}, "hole_capture": {"reaction": "N_O–v_Zn(0) + h⁺ → N_O–v_Zn(+1)", "centre": "neutral", "energy_released_eV": {"HSE06": 2.33, "DD-r²SCAN": 2.96, "HISS": 2.88, "r²SCAN": 1.39}, "barrier_rests_on_an_extended_curve_in": "DD-r²SCAN and r²SCAN", "barrier_on_the_curves_eV": {"r²SCAN": 0.01}, "Marcus's_barrier_eV": {"HSE06": 0.16, "DD-r²SCAN": 0.36, "HISS": 0.28, "r²SCAN": 0.01}, "emitted_light_eV": {"HSE06": 0.97, "DD-r²SCAN": 1.5, "HISS": 1.36, "r²SCAN": 0.21}, "its_width_at_0_K_eV": {"HSE06": 0.53, "DD-r²SCAN": 0.55, "HISS": 0.57}, "direct_multiphonon_cross_section_at_300_K_cm²": {"HSE06": 3.1e-19, "DD-r²SCAN": 8.4e-22, "HISS": 8.4e-21}, "its_range_among_the_hybrids_in_decades": 2.6, "in_HSE06": {"coupling_eV_per_u½Å": 0.0066, "coupling_taken_at": "N_O–v_Zn(0)", "Sommerfeld_factor_at_300_K": 1.0, "coefficient_at_300_K_cm³_per_s": 2.6e-12, "cross_section_cm²": {"150 K": 9.9e-20, "450 K": 8.8e-19}, "its_activation_energy_near_300_K_eV": 0.06}}, "agreement_between_methods": {"the_level_lies": {"in the gap's upper half": "HSE06, DD-r²SCAN, HISS and r²SCAN"}, "the_lower_barrier_on_the_curves_is": {"the electron's": "HSE06, DD-r²SCAN and HISS", "the hole's": "r²SCAN"}, "the_electron's_capture_is": {"not inverted": "HSE06, DD-r²SCAN, HISS and r²SCAN"}, "the_hole's_capture_is": {"inverted": "HSE06, DD-r²SCAN, HISS and r²SCAN"}, "range_of_λ_among_the_hybrids_as_percent_of_its_mean": 11}, "atoms_in_HSE06": {"orbital_that_takes_the_carrier": "By Löwdin's projections at x = 0.5 and one k-point, which can make like atoms differ, it has 38% on N1 (mostly p), 36% on O1 (mostly p) and 6% on Ga1 (mostly s), and 1% on the half of the atoms that is furthest from the defect.", "bonds_and_near_distances_that_change_most_Å_from_+1_to_0": ["In3–O1 2.393 → 2.164", "Zn1–N1 2.221 → 2.004", "O1–O4 3.549 → 3.729", "Ga1–N1 2.128 → 1.957", "O4–N1 2.957 → 3.111", "O1–O3 2.936 → 3.090", "O10–Ga2 2.420 → 2.271", "O1–N1 1.223 → 1.336", "Ga1–O9 2.045 → 2.144"], "shortest_distances_between_a_vacancy's_neighbours_Å": ["O–N 1.22 → 1.34 (3.07 in the perfect crystal)", "O–O 2.83 → 2.84 (2.72 in the perfect crystal)", "O–O 2.92 → 3.03 (3.07 in the perfect crystal)", "O–O 2.94 → 3.09 (2.97 in the perfect crystal)", "O–N 2.96 → 3.11 (2.72 in the perfect crystal)", "O–O 3.07 → 3.08 (2.92 in the perfect crystal)"], "columns": "atom | place at x = 0, in Å from the defect's middle | move to x = 1, in Å | moments at x = 0 and 1, in μB | Bader charges likewise", "nearest_atoms": ["N1 | 0.89 -0.46 0.66 | 0.10 -0.08 -0.09 | 0.97 0.59 | -0.16 -0.50", "O1 | 0.18 -0.09 -0.26 | 0.05 0.01 -0.16 | 0.66 0.25 | -0.57 -0.77", "O2 | -0.45 2.33 1.23 | 0.00 0.02 0.02 | 0.00 0.00 | -1.31 -1.31", "O3 | -2.33 -0.77 1.09 | -0.02 -0.01 0.01 | 0.00 0.00 | -1.32 -1.32", "Ga1 | 2.84 0.37 0.83 | -0.12 -0.02 -0.04 | 0.09 0.03 | 1.96 1.91", "Zn1 | 1.10 -2.66 0.80 | -0.06 0.13 -0.02 | 0.08 0.03 | 1.35 1.32", "In1 | -2.31 -0.77 -2.29 | 0.05 0.00 0.05 | 0.00 0.00 | 1.94 1.95", "In2 | -0.52 2.35 -2.27 | 0.03 -0.04 0.06 | 0.01 0.00 | 1.94 1.95", "In3 | 1.25 -0.76 -2.30 | 0.00 0.02 0.08 | 0.03 0.03 | 1.97 1.97", "O4 | -0.40 0.31 3.21 | -0.01 0.00 0.01 | 0.02 0.01 | -1.32 -1.32", "O5 | 1.05 1.20 -3.05 | 0.01 0.01 -0.04 | 0.01 0.01 | -1.29 -1.29", "O6 | -2.10 1.17 -3.20 | 0.02 -0.01 0.01 | 0.00 0.00 | -1.31 -1.31", "O7 | -0.55 -1.56 -3.18 | 0.01 0.00 -0.03 | 0.00 0.00 | -1.31 -1.32", "O8 | 2.84 0.28 -1.10 | 0.08 0.05 -0.07 | 0.03 0.01 | -1.32 -1.33", "O9 | 2.64 0.22 2.86 | -0.01 0.01 0.06 | 0.02 0.00 | -1.33 -1.33", "O10 | 1.07 -0.70 -5.39 | -0.01 0.01 -0.10 | 0.00 0.00 | -1.34 -1.34", "Ga2 | 1.08 -0.69 -7.81 | -0.01 0.00 0.05 | 0.00 0.00 | 1.98 1.98"]}, "curves_in_HSE06": {"columns": "x | Q in u½Å | the cell's energy in eV above its own minimum, of N_O–v_Zn(+1) | of N_O–v_Zn(0). Brackets mark a point that the curve leaves out, as one charge's electrons are changing their state there or before it, and a dash one that wasn't obtained.", "points": ["-1.48 | -4.36 | 2.537 | –", "-1.09 | -3.23 | 1.409 | –", "-0.73 | -2.14 | 0.606 | –", "-0.36 | -1.05 | 0.143 | (1.374)", "0.00 | 0.00 | 0.000 | (1.148)", "0.25 | 0.74 | 0.070 | 0.667", "0.50 | 1.48 | 0.278 | 0.304", "0.75 | 2.22 | 0.622 | 0.078", "1.00 | 2.95 | 1.102 | 0.000", "1.34 | 3.95 | 1.955 | 0.152", "1.67 | 4.92 | (2.912) | 0.616", "1.99 | 5.88 | – | 1.418", "2.31 | 6.84 | – | 2.621"]}, "host_crystal": {"primitive_cell_Å": ["6.6346 0.0248 0.0275", "-1.6479 2.8543 0.0000", "1.6985 0.9806 8.6074"], "supercell_matrix": [[-2, -3, 1], [0, 3, -1], [-1, -3, -1]], "nearest_image_Å": 13.2, "means_over_directions_in_r²SCAN": {"optical_permittivity": 4.05, "static_permittivity": 11.9, "mean_longitudinal_optical_phonon_meV": 70}, "masses_of_one_band_and_valley_in_HSE06": {"electron": {"density_of_states": 0.25, "harmonic_mean": 0.25}, "hole": {"density_of_states": 2.1, "harmonic_mean": 1.7}}}, "notes_on_the_results": {"notes_with_values_in_HSE06_unless_they_name_another_method": ["N_O–v_Zn(0) is never the lowest charge (a negative U), by at least 0.08 eV: +1 and -2 are equal at 2.25 eV from the valence band's edge."]}, "run_times": ["HSE06 relaxation and search for lower electronic states in our DFT code, 3 runs (167 atoms): 27 to 44 s each on one H100.", "HSE06 in our DFT code: both charges' relaxations, the points of both curves, and the searches for lower electronic states (167 atoms): 323 s on one H100.", "HSE06 relaxation of the perfect supercell, and band edges in the primitive cell, in our DFT code (168 atoms): 20 s on one H200.", "HSE06 electron–phonon couplings with the band edges in our DFT code (167 atoms): 202 s on one H100.", "DD-r²SCAN in our DFT code: both charges' relaxations, the points of both curves, and the searches for lower electronic states (167 atoms): 337 s on one H100.", "DD-r²SCAN relaxation of the perfect supercell, and band edges in the primitive cell, in our DFT code (168 atoms): 27 s on one H200.", "HISS in our DFT code: both charges' relaxations, the points of both curves, and the searches for lower electronic states (167 atoms): 344 s on one H100.", "HISS relaxation of the perfect supercell, and band edges in the primitive cell, in our DFT code (168 atoms): 41 s on one H200.", "r²SCAN in our DFT code: both charges' relaxations, the points of both curves, and the searches for lower electronic states (167 atoms): 1,464 s on 32 vCPUs (AMD EPYC 9755).", "r²SCAN relaxation of the perfect supercell, and band edges in the primitive cell, in our DFT code (168 atoms): 18 s on 32 vCPUs (AMD EPYC)."]}